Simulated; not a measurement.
{"formula": "Bi2InS4F", "space_group": "C2/m", "property": "lattice thermal conductivity", "of": {"temperature_K": 300}, "method": {"name": "harmonic phonons by finite displacements in r²SCAN+rVV10", "program": "Our DFT code for the forces and phonopy 4.13 for the interpolation, with our own scripts for the force constants and sums", "known_error": "In our tests of r²SCAN, 11 of 136 crystals with a measured structure had an imaginary mode, and in 7 crystals whose lowest mode was at 20i to 73i cm⁻¹, VASP's lay within 9 cm⁻¹ of it."}, "notes": ["Wavevectors q are in the reciprocal axes of the conventional cell.", "The vibrations are calculated without spin–orbit coupling, which can shift them with such heavy atoms.", "The remaining notes are on the crystal's structure and ground state.", "Without spin–orbit coupling, the gap in r²SCAN+rVV10 of a compound of Pb, Bi or Po can be far wider than the real one, as it is in PbTe and Bi₂Te₃.", "With spin–orbit coupling a gap in r²SCAN+rVV10 is usually too narrow, so it needn't be nearer the real one than the gap without."], "structure": {"cell": {"a": 11.961, "b": 3.856, "c": 8.385, "beta": 117.86}, "sites": [["Bi", "4i", 0.1805, 0, 0.7038], ["In", "2a", 0, 0, 0], ["S", "4i", 0.1719, 0, 0.3233], ["S", "4i", 0.3728, 0, 0.0563], ["F", "2d", 0, 0.5, 0.5]], "relaxed_in": "r²SCAN+rVV10", "starting_structure": "a calculated one from the Open Quantum Materials Database"}, "values": {"conductivity_W_per_m_K": null}, "ground_state": {"method": "r²SCAN+rVV10", "program": "our DFT code", "energy_above_hull_meV_per_atom": 65, "magnetic_order": "none"}, "notes_on_the_results": {"notes": ["No conductivity was calculated, since the Boltzmann equation needs every phonon to be real.", "There are imaginary modes at 6 of the 6 wavevectors that were calculated. The lowest calculated mode is 105i cm⁻¹ at q = (1/2, 1/2, 1/2). It has 74% of its kinetic energy on F and 23% on Bi. F moves furthest. So the crystal would distort at 0 K, unless zero-point motion prevents it. Heat can make such a structure stable, which harmonic phonons can't show."]}, "run_times": {"this_property": ["Our DFT code, r²SCAN+rVV10 single point (8 atoms, 160 k-points): 16 s on 4 vCPUs (AMD EPYC).", "Our DFT code, r²SCAN+rVV10 single point, 73 runs: from 7 s (8 atoms, 160 k-points) to 22 s (16 atoms, 80 k-points) on 16 vCPUs (AMD EPYC), summing to 15 min.", "Our DFT code, r²SCAN DFPT permittivity and Born charges with their ground state (8 atoms, 108 k-points, further k-points of its own for the field's response): 24 s on 16 vCPUs (AMD EPYC).", "phonopy, phonon spectrum and thermal properties from given force constants (8 atoms): 2 s on 4 vCPUs (Intel Xeon).", "phonopy, phonon density of states from given force constants (8 atoms): 2 s on 4 vCPUs (Intel Xeon).", "Together these used 4.2 vCPU-hours."]}}